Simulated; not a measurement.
{"material": "amorphous ZrSiO₄", "defect": "As in place of Si", "method": "These results are calculated by density functional theory, in the hybrid HSE06 unless a key names another functional. The film is modelled by 6 periodic cells, with no surface, which were chosen from 8 for a low energy, a wide gap and few dangling bonds. First the learned potential PET-MAD-S 1.6 quenched them from the melt at about 70 K/ps, with springs to keep hot anions from pairing. r²SCAN then aged each by keeping whichever of over 100 local disturbances lowered it, and r²SCAN+rVV10 relaxed it to zero stress. Plain r²SCAN then relaxed its atoms once more. Each site is a random Si atom of a cell. The film only relaxes about the defect, and isn't melted or annealed with it, so an impurity that was there during growth may be bonded otherwise. Our plane-wave PAW DFT code relaxed each charge at fixed volume and spin, first in r²SCAN (500 eV) from distorted starts and from the neighbouring charges' structures, and then in HSE06 (450 eV) from the best of those, at Γ. Spin–orbit coupling and zero-point motion are left out. Charged cells have Kumagai and Oba's correction, and vertical levels that of Gake et al., both in our own code, with the film's dielectric constants from perturbation theory in r²SCAN, at Γ in one to three of its cells.", "known_error": "In our tests, mostly on vacancies, H and main-group guests in oxides and nitrides, a site's thermodynamic level in HSE06 moved by 0.05 eV in VASP at the same structures (root mean square), by 0.2 in a cell four times as large, and by 0.2 with 60% more starts, which moved a mean of six sites by 0.1. Most hardly moved, and a few by 1 eV or more. Those starts moved HSE06's vertical levels by 0.4 eV, and formation energies in both HSE06 and r²SCAN by 0.2, apart from two sites in Si₃N₄. Where we compared them, HSE06's gaps of such cells lay from about 1.5 eV under measured ones (SiO₂ and AlN) to about 1 over (Nb₂O₅), so whether a level near an edge is in a real film's gap isn't settled.", "check_against_measurements": "In HSE06, eleven vertical levels in amorphous oxides were 0.9 eV from measured absorption, photoemission and detrapping energies (root mean square), which misses our bar of 0.6, though an absorption also has the attraction that these leave out. The error in a change was 1.2 eV, against 2.1 for predicting none. HSE06's thermodynamic levels in two silicate glasses failed against redox potentials in melts: under 80% of pairs were in order, and changes were worse than predicting none. A melt compensates each charge and these cells don't, and the errors follow the defect's charge, by about 1 eV for each unit.", "definitions": "A level is the Fermi level at which two relaxed charges are equal in energy, whatever barrier lies between them. A vertical level keeps the atoms of its first charge, and has no attraction between electron and hole. Each method's edges are its own highest filled and lowest empty levels of the same cell with nothing added. They can be tail states, and they and the film's own traps can lie on the miscoordinated atoms that a fast quench leaves. U is the level at which a charge gains an electron less that at which it loses one. It is given only at sites where every carrier is on or beside the defect, and the spin on the As changes in both steps with no bond between anions made or broken, so its mean needn't be the difference of the mean levels. A carrier counts as spread if under about half of it lies in a sphere of 15 atoms' volume. So small a cell can't hold a shallow, hydrogen-like state. A state with no unpaired electron is spin-restricted. Each method has its own state of each charge, which is the lowest that it found, except that one with a spread carrier has to be 0.7 eV lower to count, and one with a carrier trapped elsewhere 0.5 eV. Charges that weren't tried can be lower, as the film itself can trap further carriers. A bond is any contact within 0.45 Å of the covalent radii's sum that no third atom bridges at over 80°. Formation energies have the Fermi level at the method's own valence edge, and exchange atoms with black As and Si. They leave out what the glass itself gained, where undoing the defect shows a gain. If the As held all the change, its formal valence would be the charge plus 4. An atom's spin or share is that in its Voronoi cell.", "charges_tried": ["+1", "0", "−1"], "site": "1 of 6", "place_angstrom": [6.64, 0.58, 10.47], "bonds_of_the_Si_that_was_there_in_r2scan": "O at 1.61, O at 1.61, O at 1.62, O at 1.64 Å", "the_host_cells_atoms_by_number_of_bonds_in_r2scan": {"O": {"2": 33, "3": 36, "4": 3}, "Si": {"4": 18}, "Zr": {"5": 2, "6": 8, "7": 8}}, "structure_before_relaxing_made_from_the_r2scan_host": {"lattice_angstrom": [[11.084, 0.265, -0.068], [0.266, 10.973, -0.042], [-0.077, -0.032, 11.637]], "positions_angstrom": {"O1": [9.82, 7.13, 3.69], "O2": [6.81, 10.39, -0.11], "O3": [0.65, 6.3, 7.88], "O4": [3.04, 5.74, 3.39], "O5": [5.1, 5.88, 1.93], "O6": [3.77, 9.4, 2.96], "O7": [9.84, 10.8, 1.28], "O8": [6.15, 8.23, 4.03], "O9": [10.54, 1.87, 10.4], "O10": [9.14, 4.56, 3.2], "O11": [3.61, 0.54, 6.44], "O12": [2.41, 5.33, 5.92], "O13": [9.44, 2.36, 5.81], "O14": [3.63, 9.75, 8.67], "O15": [0.62, 1.64, 1.38], "O16": [1.26, 1.11, 7.42], "O17": [5.19, 9.36, 6.3], "O18": [3.4, 1.99, 8.78], "O19": [8.19, 1.02, 10.53], "O20": [6.31, 7.93, 1.06], "O21": [9.7, 0.48, 8.25], "O22": [0.41, 2.14, 4.1], "O23": [9.75, 4.09, 0.67], "O24": [5.47, 8.5, 10.26], "O25": [9.22, 1.44, 3.34], "O26": [6.6, 11.03, 8.93], "O27": [5.15, 2.72, 3.49], "O28": [2.81, 7.47, 1.52], "O29": [5.91, 5.91, 10.99], "O30": [4.7, 3.52, 0.77], "O31": [2.58, 11.62, 3.25], "O32": [2.23, 10.15, 1.15], "O33": [3.21, 5.61, 11.14], "O34": [-0.2, 10.83, 5.17], "O35": [10.44, 7.26, 10.0], "O36": [5.66, 1.77, 10.92], "O37": [8.77, 8.61, 8.5], "O38": [7.02, 0.33, 2.56], "O39": [8.23, 7.01, 6.43], "O40": [6.8, 1.05, 5.56], "O41": [7.72, 5.67, 1.35], "O42": [0.64, 8.27, 0.5], "O43": [2.64, 7.86, 10.18], "O44": [11.5, 5.07, 9.98], "O45": [0.98, 8.96, 3.02], "O46": [5.12, 11.03, 4.19], "O47": [3.79, 7.74, 5.06], "O48": [10.28, 8.83, 6.35], "O49": [7.5, 3.05, 1.66], "O50": [4.28, 0.6, 1.42], "O51": [0.59, 4.91, 3.74], "O52": [8.47, 2.7, 8.61], "O53": [1.67, 10.47, 10.31], "O54": [1.19, 5.09, 0.95], "O55": [7.66, 9.38, 6.22], "O56": [7.71, 4.5, 6.45], "O57": [4.53, 4.56, 9.02], "O58": [5.95, 7.52, 7.99], "O59": [5.62, 3.04, 6.74], "O60": [8.12, 8.2, 10.94], "O61": [3.11, 2.89, 6.31], "O62": [2.38, 3.17, 2.58], "O63": [5.27, 5.6, 5.72], "O64": [3.52, 6.6, 7.83], "O65": [8.94, 9.84, 3.62], "O66": [9.41, 5.48, 8.22], "O67": [10.05, 5.34, 5.6], "O68": [1.21, 8.91, 8.28], "O69": [1.12, 7.1, 4.92], "O70": [1.86, 9.39, 5.95], "O71": [2.33, 3.05, 11.3], "O72": [10.15, 9.88, 10.37], "Si73": [9.38, 8.56, 10.0], "Si74": [1.81, 5.68, 4.46], "Si75": [3.42, 10.78, 2.12], "Si76": [9.24, 1.53, 9.41], "Si77": [8.89, 5.51, 6.68], "Si78": [2.78, 1.64, 7.34], "Si79": [8.79, 8.51, 6.91], "Si80": [10.12, 5.56, 3.99], "Si81": [6.32, 6.26, 0.89], "Si82": [10.74, 6.03, 8.91], "Si83": [1.71, 8.65, 1.64], "Si84": [10.19, 1.62, 4.61], "Si85": [8.52, 4.29, 1.71], "Si86": [2.29, 9.29, 9.44], "Si87": [1.38, 1.95, 2.82], "Si88": [8.92, 11.12, 2.53], "Si89": [6.65, 8.75, 11.36], "Zr90": [0.4, 3.31, -0.05], "Zr91": [5.95, 7.39, 5.97], "Zr92": [6.93, 10.21, 4.43], "Zr93": [1.34, 6.52, 11.27], "Zr94": [3.6, 9.84, 5.12], "Zr95": [5.77, 2.05, 1.76], "Zr96": [4.45, 6.58, 9.76], "Zr97": [10.69, 8.82, 4.27], "Zr98": [4.88, 1.88, 5.24], "Zr99": [4.35, 7.42, 3.09], "Zr100": [1.96, 7.36, 6.81], "Zr101": [3.2, 4.63, 1.51], "Zr102": [4.08, 3.05, 10.37], "Zr103": [0.37, 10.51, 7.14], "Zr104": [11.0, 0.06, 11.61], "Zr105": [4.13, 4.61, 6.97], "Zr106": [7.69, 2.56, 6.78], "Zr107": [5.52, 9.49, 8.31], "As108": [6.64, 0.58, 10.47]}}, "gap_in_hse06_ev": 5.65, "gap_in_r2scan_ev": 4.43, "levels": [{"charges": "+1/0", "above_valence_edge_in_hse06_ev": 3.83, "below_conduction_edge_in_hse06_ev": 1.82, "above_valence_edge_in_r2scan_ev": 2.7}, {"charges": "0/−1", "above_valence_edge_in_hse06_ev": 2.5, "below_conduction_edge_in_hse06_ev": 3.15, "above_valence_edge_in_r2scan_ev": 1.7}, {"charges": "+1/−1", "above_valence_edge_in_hse06_ev": 3.17, "below_conduction_edge_in_hse06_ev": 2.48, "above_valence_edge_in_r2scan_ev": 2.2}], "vertical_levels": [{"from_charge": "0", "to_charge": "+1", "above_valence_edge_in_hse06_ev": 0.89, "below_conduction_edge_in_hse06_ev": 4.76}, {"from_charge": "0", "to_charge": "−1", "above_valence_edge_in_hse06_ev": 4.36, "below_conduction_edge_in_hse06_ev": 1.29}, {"from_charge": "−1", "to_charge": "0", "above_valence_edge_in_hse06_ev": 0.95, "below_conduction_edge_in_hse06_ev": 4.7}], "u_by_charge_in_hse06_ev": {"0": -1.33}, "states_in_hse06": [{"charge": "+1", "unpaired_electrons": 0, "lowest_of_the_charges_tried_at_fermi_levels": "below 3.17 eV", "formation_energy_in_r2scan_ev": 3.51, "correction_included_in_hse06_ev": 0.25, "bonds_of_the_added_As": "O at 1.65, O at 1.66, O at 1.67, O at 1.70 Å", "unpaired_electrons_tried_in_either_method": [0], "starts": {"HSE06": 1, "r²SCAN": 10}, "largest_force_ev_per_angstrom": 0.028}, {"charge": "0", "unpaired_electrons": 1, "carriers": "on or beside the defect", "formation_energy_in_r2scan_ev": 6.21, "bonds_of_the_added_As": "O at 1.70, O at 1.71, O at 1.81, O at 1.94 Å", "atoms_with_most_spin": [{"atom": "As108", "spin": 0.31}, {"atom": "O26", "spin": 0.26, "from_the_added_atom_angstrom": 1.8, "bonds": "As at 1.81, Zr at 2.21, Zr at 2.51 Å"}, {"atom": "O2", "spin": 0.23, "from_the_added_atom_angstrom": 1.9, "bonds": "Si at 1.65, As at 1.94, Zr at 2.58 Å"}], "other_minima": [{"uncorrected_energy_over_this_in_hse06_ev": 1.03, "unpaired_electrons": 1, "carriers": "some trapped elsewhere in the film"}], "unpaired_electrons_tried_in_either_method": [1], "starts": {"HSE06": 2, "r²SCAN": 16}, "largest_force_ev_per_angstrom": 0.026, "relaxed_positions_of_atoms_that_moved_over_0.15_angstrom": {"O1": [9.71, 7.17, 3.92], "O2": [6.59, 10.62, 0.03], "O3": [0.94, 6.49, 8.25], "O8": [6.0, 8.2, 4.1], "O11": [3.65, 0.66, 6.25], "O13": [9.24, 2.3, 5.83], "O14": [4.07, 10.05, 8.93], "O15": [0.79, 1.75, 1.46], "O16": [1.31, 1.23, 7.12], "O17": [4.95, 9.37, 6.46], "O18": [3.37, 2.71, 8.16], "O19": [8.16, 0.83, 10.41], "O21": [9.91, 0.56, 8.28], "O22": [0.3, 2.09, 4.21], "O24": [5.77, 8.57, 10.17], "O26": [6.72, 11.64, 8.2], "O27": [5.08, 2.76, 3.06], "O30": [4.52, 3.37, 0.57], "O31": [2.47, 11.49, 3.34], "O32": [2.06, 10.06, 1.22], "O33": [3.36, 5.38, 10.41], "O35": [9.92, 7.33, 9.65], "O36": [5.64, 1.92, 10.67], "O37": [8.4, 9.1, 8.58], "O39": [8.53, 6.93, 6.93], "O40": [6.79, 0.96, 5.4], "O42": [0.77, 7.98, 0.31], "O43": [3.04, 7.89, 10.11], "O44": [11.5, 5.44, 10.39], "O45": [0.82, 8.62, 2.93], "O48": [10.22, 8.95, 6.56], "O49": [7.45, 3.06, 1.46], "O50": [4.11, 0.59, 1.44], "O53": [1.86, 10.43, 10.36], "O54": [1.95, 4.75, 0.95], "O55": [7.53, 9.17, 6.17], "O56": [7.73, 4.45, 6.84], "O57": [4.96, 4.69, 8.69], "O58": [6.09, 7.58, 7.98], "O59": [5.64, 3.01, 6.39], "O60": [8.19, 8.6, 11.17], "O61": [3.19, 2.93, 5.69], "O62": [2.4, 3.06, 3.03], "O63": [5.24, 5.56, 5.49], "O64": [3.82, 6.72, 7.5], "O66": [9.94, 5.12, 8.22], "O67": [9.92, 5.17, 5.59], "O68": [1.74, 9.12, 8.15], "O69": [1.02, 7.06, 5.08], "O70": [1.71, 9.39, 5.73], "O71": [2.11, 2.84, 10.6], "O72": [10.33, 9.87, 10.29], "Si73": [9.26, 8.74, 9.98], "Si77": [9.01, 5.37, 6.9], "Si78": [2.76, 1.88, 6.9], "Si79": [8.73, 8.52, 7.06], "Si82": [10.83, 6.14, 9.06], "Si83": [1.62, 8.49, 1.56], "Si84": [10.05, 1.59, 4.66], "Si86": [2.69, 9.39, 9.48], "Si87": [1.33, 1.89, 3.0], "Si89": [6.64, 8.95, 11.47], "Zr90": [0.59, 3.37, 0.06], "Zr91": [5.57, 7.39, 6.03], "Zr93": [1.91, 6.35, 11.35], "Zr95": [5.84, 1.84, 1.34], "Zr96": [4.81, 6.65, 9.47], "Zr98": [4.94, 1.85, 4.92], "Zr101": [3.68, 4.19, 2.16], "Zr102": [3.9, 3.4, 10.12], "Zr105": [4.19, 4.5, 6.81], "Zr106": [7.58, 2.46, 6.9], "Zr107": [5.87, 9.61, 8.26], "As108": [6.51, 0.59, 10.06]}}, {"charge": "−1", "unpaired_electrons": 0, "carriers": "on or beside the defect", "lowest_of_the_charges_tried_at_fermi_levels": "above 3.17 eV", "formation_energy_in_r2scan_ev": 7.91, "correction_included_in_hse06_ev": 0.08, "bonds_of_the_added_As": "O at 1.74, O at 1.74, O at 1.78, Zr at 2.61 Å", "unpaired_electrons_tried_in_either_method": [0, 2], "starts": {"HSE06": 1, "r²SCAN": 31}, "largest_force_ev_per_angstrom": 0.029, "relaxed_positions_of_atoms_that_moved_over_0.15_angstrom": {"O1": [9.72, 7.15, 3.9], "O2": [6.51, 10.65, 0.26], "O3": [0.92, 6.53, 8.26], "O8": [6.0, 8.2, 4.09], "O11": [3.65, 0.68, 6.23], "O13": [9.25, 2.31, 5.82], "O14": [4.04, 10.05, 8.88], "O15": [0.79, 1.76, 1.47], "O16": [1.33, 1.25, 7.12], "O17": [4.99, 9.41, 6.44], "O18": [3.4, 2.71, 8.14], "O19": [8.13, 0.89, 10.35], "O21": [9.94, 0.56, 8.29], "O22": [0.32, 2.11, 4.23], "O24": [5.73, 8.63, 10.23], "O26": [6.8, 11.88, 8.03], "O27": [5.1, 2.74, 3.03], "O30": [4.52, 3.32, 0.54], "O31": [2.45, 11.48, 3.35], "O32": [2.04, 10.05, 1.22], "O33": [3.38, 5.4, 10.44], "O35": [9.87, 7.35, 9.68], "O36": [5.64, 1.93, 10.59], "O37": [8.4, 9.13, 8.57], "O39": [8.52, 6.96, 6.92], "O40": [6.8, 0.99, 5.35], "O42": [0.76, 7.95, 0.32], "O43": [3.03, 7.91, 10.12], "O44": [11.49, 5.47, 10.39], "O45": [0.82, 8.63, 2.93], "O46": [5.13, 10.94, 4.06], "O48": [10.23, 8.96, 6.56], "O49": [7.46, 3.0, 1.41], "O50": [4.03, 0.64, 1.44], "O53": [1.86, 10.44, 10.37], "O54": [1.94, 4.74, 0.96], "O55": [7.55, 9.19, 6.16], "O56": [7.7, 4.48, 6.88], "O57": [4.95, 4.72, 8.68], "O58": [6.09, 7.63, 8.02], "O59": [5.65, 3.07, 6.32], "O60": [8.14, 8.69, 11.18], "O61": [3.19, 2.96, 5.68], "O62": [2.42, 3.05, 3.03], "O63": [5.25, 5.61, 5.48], "O64": [3.83, 6.77, 7.5], "O66": [9.93, 5.17, 8.22], "O67": [9.88, 5.17, 5.59], "O68": [1.71, 9.12, 8.17], "O69": [1.03, 7.06, 5.07], "O70": [1.73, 9.39, 5.74], "O71": [2.11, 2.86, 10.57], "O72": [10.32, 9.88, 10.3], "Si73": [9.22, 8.78, 10.0], "Si75": [3.27, 10.71, 2.14], "Si77": [8.99, 5.39, 6.91], "Si78": [2.78, 1.9, 6.89], "Si79": [8.74, 8.55, 7.06], "Si82": [10.81, 6.18, 9.08], "Si83": [1.61, 8.48, 1.57], "Si86": [2.68, 9.4, 9.48], "Si87": [1.34, 1.9, 3.01], "Si89": [6.59, 9.06, 11.54], "Zr90": [0.61, 3.37, 0.06], "Zr91": [5.58, 7.43, 6.04], "Zr93": [1.92, 6.33, 11.38], "Zr95": [5.87, 1.68, 1.19], "Zr96": [4.8, 6.69, 9.49], "Zr98": [4.95, 1.87, 4.87], "Zr101": [3.77, 4.13, 2.16], "Zr102": [3.92, 3.4, 10.11], "Zr105": [4.21, 4.52, 6.79], "Zr106": [7.57, 2.47, 6.9], "Zr107": [5.87, 9.64, 8.3], "As108": [6.5, 0.62, 9.83]}}]}